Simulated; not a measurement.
{"material": "amorphous HfAl₂O₅", "defect": "Ca in place of Hf", "method": "These results are calculated by density functional theory, in the hybrid HSE06 unless a key names another functional. The film is modelled by 6 periodic cells, with no surface, which were chosen from 8 for a low energy and a wide gap. First the learned potential PET-MAD-S 1.6 quenched them from the melt at about 70 K/ps, with springs to keep hot anions from pairing. r²SCAN then aged each by keeping whichever of over 100 local disturbances lowered it, and r²SCAN+rVV10 relaxed it to zero stress. Plain r²SCAN then relaxed its atoms once more. Each site is a random Hf atom of a cell. The film only relaxes about the defect, and isn't melted or annealed with it, so an impurity that was there during growth may be bonded otherwise. Our plane-wave PAW DFT code relaxed each charge at fixed volume and spin, first in r²SCAN (500 eV) from distorted starts and from the neighbouring charges' structures, and then in HSE06 (450 eV) from the best of those, at the k-point (¼, ¼, ¼), with Γ too for the band edges. Spin–orbit coupling and zero-point motion are left out. Charged cells have Kumagai and Oba's correction, and vertical levels that of Gake et al., both in our own code, with the film's dielectric constants from perturbation theory in r²SCAN, at Γ in one to three of its cells.", "known_error": "In our tests, mostly on vacancies, H and main-group guests in oxides and nitrides, a site's thermodynamic level in HSE06 moved by 0.05 eV in VASP at the same structures (root mean square), by 0.2 in a cell four times as large, and by 0.2 with 60% more starts, which moved a mean of six sites by 0.1. Most hardly moved, and a few by 1 eV or more. Those starts moved HSE06's vertical levels by 0.4 eV, and formation energies in both HSE06 and r²SCAN by 0.2, apart from two sites in Si₃N₄. Where we compared them, HSE06's gaps of such cells lay from about 1.5 eV under measured ones (SiO₂ and AlN) to about 1 over (Nb₂O₅), so whether a level near an edge is in a real film's gap isn't settled.", "check_against_measurements": "In HSE06, eleven vertical levels in amorphous oxides were 0.9 eV from measured absorption, photoemission and detrapping energies (root mean square), which misses our bar of 0.6, though an absorption also has the attraction that these leave out. The error in a change was 1.2 eV, against 2.1 for predicting none. HSE06's thermodynamic levels in two silicate glasses failed against redox potentials in melts: under 80% of pairs were in order, and changes were worse than predicting none. A melt compensates each charge and these cells don't, and the errors follow the defect's charge, by about 1 eV for each unit.", "definitions": "A level is the Fermi level at which two relaxed charges are equal in energy, whatever barrier lies between them. A vertical level keeps the atoms of its first charge, and has no attraction between electron and hole. Each method's edges are its own highest filled and lowest empty levels of the same cell with nothing added. They can be tail states, and they and the film's own traps can lie on the miscoordinated atoms that a fast quench leaves. U is the level at which a charge gains an electron less that at which it loses one. It is given only at sites where every carrier is on or beside the defect, and the spin on the Ca changes in both steps with no bond between anions made or broken, so its mean needn't be the difference of the mean levels. A carrier counts as spread if under about half of it lies in a sphere of 15 atoms' volume. So small a cell can't hold a shallow, hydrogen-like state. A state with no unpaired electron is spin-restricted. Each method has its own state of each charge, which is the lowest that it found, except that one with a spread carrier has to be 0.7 eV lower to count, and one with a carrier trapped elsewhere 0.5 eV. Charges that weren't tried can be lower, as the film itself can trap further carriers. A bond is any contact within 0.45 Å of the covalent radii's sum that no third atom bridges at over 80°. Formation energies have the Fermi level at the method's own valence edge, and exchange atoms with fcc Ca and hcp Hf. They leave out what the glass itself gained, where undoing the defect shows a gain. If the Ca held all the change, its formal valence would be the charge plus 4. An atom's spin or share is that in its Voronoi cell.", "charges_tried": ["0", "−1", "−2"], "site": "1 of 6", "place_angstrom": [0.49, 6.99, 10.68], "bonds_of_the_Hf_that_was_there_in_r2scan": "O at 2.04, O at 2.08, O at 2.10, O at 2.13, O at 2.14, O at 2.20, O at 2.69, O at 2.80 Å", "the_host_cells_atoms_by_number_of_bonds_in_r2scan": {"Al": {"4": 7, "5": 19, "6": 2}, "Hf": {"5": 1, "6": 4, "7": 8, "8": 1}, "O": {"2": 2, "3": 48, "4": 20}}, "structure_before_relaxing_made_from_the_r2scan_host": {"lattice_angstrom": [[10.701, 0.429, -0.087], [0.432, 10.55, 0.058], [-0.091, 0.06, 11.03]], "positions_angstrom": {"Al1": [8.18, 1.33, 3.96], "Al2": [1.84, 8.14, 5.42], "Al3": [6.03, 7.65, 1.26], "Al4": [7.5, 6.1, 3.25], "Al5": [4.05, 1.26, 1.24], "Al6": [1.04, 1.0, 4.58], "Al7": [5.02, 3.07, 10.17], "Al8": [5.67, 1.06, 7.17], "Al9": [3.54, 5.79, 11.49], "Al10": [9.41, 4.62, 0.32], "Al11": [4.93, 4.91, 3.36], "Al12": [7.87, 7.43, 9.69], "Al13": [9.04, 1.75, 6.68], "Al14": [6.92, 3.25, 7.72], "Al15": [5.75, 8.58, 8.24], "Al16": [3.57, 0.97, 8.9], "Al17": [7.53, 7.32, 6.59], "Al18": [1.52, 2.68, 6.97], "Al19": [4.56, 9.72, 5.93], "Al20": [3.55, 9.8, 3.42], "Al21": [8.38, 9.15, 2.15], "Al22": [6.75, 5.09, 10.49], "Al23": [5.56, 7.41, 4.66], "Al24": [1.27, 4.99, 5.55], "Al25": [7.17, 3.0, 2.05], "Al26": [10.53, 2.21, 2.16], "Al27": [9.54, 9.46, 4.95], "Al28": [5.02, 1.67, 4.08], "Hf29": [1.59, 10.29, 7.63], "Hf30": [3.28, 8.94, -0.15], "Hf31": [6.68, 10.73, 10.71], "Hf32": [8.6, 4.65, 5.59], "Hf33": [10.26, 10.85, 10.45], "Hf34": [10.01, 4.77, 8.39], "Hf35": [0.98, 8.99, 2.26], "Hf36": [10.34, 6.63, 2.71], "Hf37": [1.98, 3.88, 2.41], "Hf38": [4.54, 4.37, 6.23], "Hf39": [2.85, 7.07, 8.22], "Hf40": [10.35, 7.93, 7.48], "Hf41": [1.39, 2.87, 10.62], "O42": [7.77, 4.12, 0.75], "O43": [2.21, -0.12, 9.38], "O44": [5.91, 6.91, 2.87], "O45": [2.28, 8.47, 3.8], "O46": [3.92, 5.57, 7.66], "O47": [8.78, 2.19, 2.43], "O48": [4.36, 7.45, 0.81], "O49": [1.09, 3.23, 8.57], "O50": [11.25, 6.41, 8.71], "O51": [6.91, 9.18, 9.52], "O52": [6.84, 9.27, 1.28], "O53": [7.34, 1.5, 7.35], "O54": [7.25, 6.62, 4.98], "O55": [9.96, 6.26, 0.68], "O56": [0.4, 1.39, 6.24], "O57": [4.9, 4.82, 10.82], "O58": [1.22, 8.4, 8.51], "O59": [2.63, 2.28, 1.32], "O60": [0.47, 9.01, 6.15], "O61": [5.11, 2.75, 7.21], "O62": [5.61, 2.14, 0.77], "O63": [2.95, 10.68, 4.95], "O64": [8.56, 2.8, 5.08], "O65": [6.7, 4.52, 6.45], "O66": [4.15, 0.7, 2.89], "O67": [4.6, 5.9, 4.83], "O68": [1.1, 2.42, 3.57], "O69": [1.18, 7.02, 1.69], "O70": [2.02, 4.62, 0.33], "O71": [8.42, 10.05, 3.61], "O72": [3.07, 8.68, 6.64], "O73": [6.48, 3.74, 9.33], "O74": [4.26, 8.16, 9.1], "O75": [5.04, 10.22, 7.71], "O76": [9.79, 9.53, 1.17], "O77": [8.03, 0.95, 10.65], "O78": [5.19, 0.65, 5.5], "O79": [3.66, 5.06, 2.17], "O80": [6.91, 6.78, 0.01], "O81": [4.58, 10.53, 11.15], "O82": [8.78, 3.42, 7.53], "O83": [1.17, 5.21, 3.82], "O84": [10.11, 3.74, 10.13], "O85": [3.32, 2.5, 9.88], "O86": [9.06, 6.25, 7.04], "O87": [5.36, 1.34, 9.22], "O88": [10.69, 4.52, 6.23], "O89": [0.11, 0.19, 3.27], "O90": [10.96, 1.52, 0.46], "O91": [6.58, 1.87, 3.36], "O92": [1.4, 6.61, 6.29], "O93": [8.47, 5.59, 9.7], "O94": [8.94, 0.54, 5.42], "O95": [8.76, 8.59, 6.32], "O96": [2.52, 6.86, 10.29], "O97": [2.85, 9.69, 1.76], "O98": [2.57, 1.3, 7.43], "O99": [10.47, 8.35, 3.78], "O100": [6.9, 7.16, 8.23], "O101": [4.43, 3.36, 4.22], "O102": [6.62, 4.52, 2.99], "O103": [9.51, 8.24, 9.44], "O104": [2.5, 3.84, 6.05], "O105": [8.4, 7.4, 2.43], "O106": [5.84, 8.25, 6.37], "O107": [10.1, 0.73, 8.36], "O108": [1.08, 8.97, 11.05], "O109": [10.76, 3.94, 1.51], "O110": [9.09, 5.32, 3.73], "O111": [4.79, 8.92, 4.29], "Ca112": [0.49, 6.99, 10.68]}}, "gap_in_hse06_ev": 5.98, "gap_in_r2scan_ev": 4.72, "levels": [{"charges": "0/−1", "above_valence_edge_in_hse06_ev": 2.67, "below_conduction_edge_in_hse06_ev": 3.31, "above_valence_edge_in_r2scan_ev": 1.27, "notes_on_hse06": ["Here a carrier lies mainly on the film's atoms beyond the defect's first neighbours at charge 0, in a trap that the film has anyway or that the defect made."]}, {"charges": "−1/−2", "above_valence_edge_in_hse06_ev": 1.14, "below_conduction_edge_in_hse06_ev": 4.84, "above_valence_edge_in_r2scan_ev": 0.7, "notes_on_hse06": ["Here the spin changes on the atoms beside the Ca, and hardly on the Ca itself."]}, {"charges": "0/−2", "above_valence_edge_in_hse06_ev": 1.9, "below_conduction_edge_in_hse06_ev": 4.08, "above_valence_edge_in_r2scan_ev": 0.98, "notes_on_hse06": ["Here a carrier lies mainly on the film's atoms beyond the defect's first neighbours at charge 0, in a trap that the film has anyway or that the defect made."]}], "vertical_levels": [{"from_charge": "−1", "to_charge": "−2", "above_valence_edge_in_hse06_ev": 2.86, "below_conduction_edge_in_hse06_ev": 3.12}], "states_in_hse06": [{"charge": "0", "unpaired_electrons": 0, "carriers": "some trapped elsewhere in the film", "lowest_of_the_charges_tried_at_fermi_levels": "below 1.90 eV", "formation_energy_in_r2scan_ev": 4.59, "bonds_of_the_added_Ca": "O at 2.19, O at 2.24, O at 2.30, O at 2.37, O at 2.41, O at 2.48, O at 2.71 Å", "new_bonds_between_anions": ["O63–O68 at 1.48 Å"], "trapped_pairs": [{"what": "two holes, in a new bond", "mainly_on": [{"atom": "O63", "from_the_added_atom_angstrom": 7.0, "bonds": "O at 1.48, Al at 1.96, Al at 1.97 Å"}, {"atom": "O68", "from_the_added_atom_angstrom": 6.0, "bonds": "O at 1.48, Al at 1.85, Hf at 2.28 Å"}]}], "other_minima": [{"uncorrected_energy_over_this_in_hse06_ev": 0.49, "unpaired_electrons": 0}, {"uncorrected_energy_over_this_in_hse06_ev": 1.25, "unpaired_electrons": 2}, {"uncorrected_energy_over_this_in_hse06_ev": 1.51, "unpaired_electrons": 2}], "unpaired_electrons_tried_in_either_method": [0, 2], "starts": {"HSE06": 5, "r²SCAN": 27}, "largest_force_ev_per_angstrom": 0.029, "relaxed_positions_of_atoms_that_moved_over_0.15_angstrom": {"Al2": [1.7, 8.27, 5.39], "Al6": [0.16, 1.29, 4.64], "Al9": [3.84, 5.83, 11.49], "Al10": [9.53, 4.32, 0.71], "Al13": [9.1, 1.42, 7.07], "Al15": [5.62, 8.47, 8.24], "Al16": [3.59, 0.97, 9.05], "Al20": [3.51, 10.05, 3.37], "Al22": [6.96, 5.08, 10.46], "Al23": [5.42, 7.51, 4.61], "Al25": [6.97, 2.98, 1.98], "Al26": [10.05, 1.72, 1.68], "Hf32": [8.86, 4.39, 5.53], "Hf33": [10.22, 10.28, 10.26], "Hf36": [10.31, 6.67, 2.93], "Hf37": [1.92, 3.7, 2.36], "Hf39": [2.71, 6.75, 8.39], "Hf41": [1.3, 2.56, 10.59], "O43": [2.1, 0.02, 9.47], "O45": [2.21, 8.88, 3.89], "O46": [4.15, 5.71, 7.59], "O47": [8.36, 1.81, 2.03], "O48": [4.46, 7.5, 0.7], "O49": [1.03, 3.07, 8.62], "O50": [11.31, 6.32, 8.49], "O51": [6.76, 9.06, 9.57], "O54": [7.06, 6.79, 4.95], "O55": [9.9, 5.91, 1.17], "O56": [0.4, 1.34, 6.43], "O57": [5.1, 4.79, 10.83], "O58": [1.36, 8.36, 8.46], "O59": [2.53, 2.05, 1.36], "O60": [0.37, 9.03, 6.27], "O63": [2.48, 11.36, 4.4], "O64": [9.36, 2.78, 4.43], "O65": [6.92, 4.34, 6.21], "O66": [4.28, 0.8, 2.86], "O68": [1.65, 2.21, 4.06], "O69": [1.17, 7.01, 2.03], "O70": [1.66, 4.26, 0.47], "O72": [2.94, 9.19, 6.39], "O73": [6.61, 3.75, 9.27], "O74": [4.05, 8.16, 9.02], "O77": [8.1, 0.66, 10.4], "O78": [5.01, 0.74, 5.57], "O79": [3.61, 4.97, 2.05], "O82": [8.9, 3.24, 7.45], "O83": [1.09, 4.94, 3.86], "O86": [9.09, 6.16, 6.89], "O88": [10.84, 4.44, 6.27], "O89": [-0.2, 0.29, 3.16], "O90": [10.83, 1.24, 0.17], "O91": [6.65, 2.1, 3.64], "O92": [1.54, 6.66, 6.18], "O93": [8.54, 5.71, 9.59], "O94": [8.99, 0.69, 5.43], "O96": [2.68, 6.37, 10.3], "O99": [10.5, 8.45, 3.96], "O102": [6.52, 4.59, 2.85], "O103": [9.45, 8.36, 9.36], "O104": [2.62, 3.92, 6.24], "O106": [5.63, 8.23, 6.39], "O107": [10.01, 0.48, 8.3], "O108": [1.17, 8.76, 11.11], "O109": [10.64, 3.37, 1.79], "O110": [8.96, 5.41, 3.86], "O111": [4.69, 9.09, 4.29], "Ca112": [0.52, 6.49, 10.9]}}, {"charge": "−1", "unpaired_electrons": 1, "carriers": "on or beside the defect", "formation_energy_in_r2scan_ev": 5.86, "correction_included_in_hse06_ev": 0.3, "bonds_of_the_added_Ca": "O at 2.19, O at 2.20, O at 2.27, O at 2.33, O at 2.52, O at 2.53, O at 2.62 Å", "atoms_with_most_spin": [{"atom": "O69", "spin": 0.71, "from_the_added_atom_angstrom": 2.5, "bonds": "Hf at 2.07, Hf at 2.15, Ca at 2.52 Å"}, {"atom": "O45", "spin": 0.2, "from_the_added_atom_angstrom": 4.8, "bonds": "Al at 1.74, Al at 1.93, Hf at 2.11 Å"}], "other_minima": [{"uncorrected_energy_over_this_in_hse06_ev": -0.49, "unpaired_electrons": 1, "carriers": "some trapped elsewhere in the film"}, {"uncorrected_energy_over_this_in_hse06_ev": 0.18, "unpaired_electrons": 1}, {"uncorrected_energy_over_this_in_hse06_ev": 0.26, "unpaired_electrons": 1}], "unpaired_electrons_tried_in_either_method": [1], "starts": {"HSE06": 4, "r²SCAN": 15}, "largest_force_ev_per_angstrom": 0.015, "relaxed_positions_of_atoms_that_moved_over_0.15_angstrom": {"Al10": [9.51, 4.52, 0.63], "Al13": [9.08, 1.56, 6.92], "Al25": [7.04, 2.96, 2.0], "Al26": [10.24, 1.9, 1.77], "Hf33": [10.26, 10.43, 10.2], "Hf36": [10.3, 6.73, 2.94], "O46": [4.07, 5.7, 7.64], "O47": [8.57, 1.96, 2.21], "O49": [1.0, 3.07, 8.58], "O50": [11.32, 6.37, 8.45], "O55": [10.03, 6.08, 1.11], "O63": [2.86, 10.53, 4.89], "O64": [8.56, 2.89, 4.77], "O68": [1.71, 2.59, 3.98], "O69": [1.34, 7.04, 2.01], "O77": [8.1, 0.69, 10.45], "O84": [10.22, 4.01, 10.25], "O89": [0.21, 0.41, 3.14], "O90": [10.83, 1.35, 0.18], "O96": [2.63, 6.72, 10.24], "O99": [10.47, 8.56, 3.8], "O103": [9.43, 8.39, 9.34], "O104": [2.56, 3.94, 6.26], "O105": [8.35, 7.47, 2.56], "O107": [10.04, 0.63, 8.2], "O108": [1.11, 8.83, 11.14], "O109": [10.74, 3.59, 1.67], "Ca112": [0.48, 6.64, 10.69]}}, {"charge": "−2", "unpaired_electrons": 0, "lowest_of_the_charges_tried_at_fermi_levels": "above 1.90 eV", "formation_energy_in_r2scan_ev": 6.56, "correction_included_in_hse06_ev": 0.82, "bonds_of_the_added_Ca": "O at 2.22, O at 2.24, O at 2.25, O at 2.34, O at 2.38, O at 2.59, O at 2.59 Å", "unpaired_electrons_tried_in_either_method": [0], "starts": {"HSE06": 2, "r²SCAN": 12}, "largest_force_ev_per_angstrom": 0.014, "relaxed_positions_of_atoms_that_moved_over_0.15_angstrom": {"Al6": [1.19, 1.09, 4.55], "Al10": [9.5, 4.4, 0.69], "Al13": [9.07, 1.56, 6.94], "Al25": [7.05, 2.93, 2.0], "Al26": [10.29, 1.83, 1.81], "Hf33": [10.27, 10.45, 10.24], "Hf36": [10.33, 6.71, 2.88], "Hf39": [2.73, 6.96, 8.25], "O46": [4.05, 5.7, 7.64], "O47": [8.62, 1.97, 2.25], "O49": [0.99, 3.08, 8.59], "O50": [11.3, 6.38, 8.48], "O51": [6.77, 9.12, 9.55], "O55": [9.84, 6.0, 1.1], "O64": [8.5, 2.88, 4.82], "O68": [1.73, 2.59, 3.97], "O69": [1.16, 6.99, 1.89], "O77": [8.08, 0.7, 10.46], "O84": [10.2, 4.01, 10.26], "O89": [0.29, 0.37, 3.17], "O90": [10.84, 1.39, 0.17], "O96": [2.62, 6.71, 10.25], "O99": [10.5, 8.51, 3.85], "O103": [9.41, 8.38, 9.36], "O104": [2.55, 3.93, 6.26], "O105": [8.37, 7.5, 2.57], "O107": [10.05, 0.64, 8.22], "O109": [10.77, 3.54, 1.69], "Ca112": [0.45, 6.6, 10.8]}}]}